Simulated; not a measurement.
{"material": "amorphous SiO₂/largely crystalline HfO₂ with an oxide layer of 75% Sc and 25% Ta", "family": "dipole layers between amorphous silica and largely crystalline hafnia", "design": {"dopant": "Ta", "codopant": "Sc", "share": 75}, "added_cations_1e14_per_cm2": {"Sc": 5.44, "Ta": 1.81}, "method": "Learned potentials made this structure. NEP89 quenched the two films, and PET-MAD relaxed them, and then, with every mass set to 25 u, melted the middle of the stack at 5000 K, held it at 3200 K for 4.5 ps, cooled it to 1400 K in 9 ps and then to 100 K, and relaxed it. r²SCAN at 500 eV (PAW, Γ point, dipole correction) then relaxed it for up to 12 steps, towards 0.12 eV/Å. Atoms tagged 0 stayed where the potentials put them, and those tagged 2 moved as one body. The undoped stacks' and crystalline oxides' values were calculated beforehand in the DFT code, with the same PAW files. A threshold shift is the vacuum step of a blank, which is the same stack with a layer of HfO₂, less this stack's.", "check_against_measurements": "This method missed its check: for six elements, differences between mean shifts were 0.32 V off, where 0.25 was allowed and predicting no change gives 0.44. That supports a large change's direction, and not its size. The other quantities are unchecked. Measured with Sc alone, in other stacks: −0.05 V for a whole film of its oxide, with fixed charge taken out (Adachi et al., ECS Transactions 11(4), 157, 2007).", "limits": "There is no silicon channel, gate metal or fixed charge, and the layer was put at the interface by hand. The potentials have no explicit long-range electrostatics. PET-MAD's energies favour large dipoles more than r²SCAN's do, so it probably exaggerates differences between layers. The slab's free faces can set its gap. The melt's height is fixed by an assumed volume for each oxide, which the added thickness mostly repeats.", "note": "This is one small glass. Its step scatters from glass to glass by 0.6 to 1.2 V, depending on the layer, so only the mean of many is a prediction. A state's shares are as the DFT code divides it among the atoms, and another division would give other shares.", "zero_of_the_shifts": "The blank only adds HfO₂ to HfO₂, which should shift nothing, yet its vacuum step lies 0.26 ± 0.05 V from that of the stack with no layer, for an unknown cause. So the zero of these shifts is unsure by about that much, and those from the blank were mostly more negative than the measured ones. This layer's mean shift is negative from the blank and positive from the stack with no layer, so the calculation doesn't show which way it moves a threshold.", "threshold_shift_of_all_cells_V": {"mean": -0.131, "standard_error": 0.081, "cells": 126, "mean_from_the_stack_with_no_layer": 0.129}, "r2SCAN": {"vacuum_step_hafnia_less_silica_eV": -1.378, "slab_gap_eV": 3.684, "highest_filled_state_shares": {"O": 0.92, "Si": 0.0, "Hf": 0.04, "Sc": 0.03, "Ta": 0.0}, "lowest_empty_state_shares": {"O": 0.29, "Si": 0.0, "Hf": 0.08, "Sc": 0.32, "Ta": 0.31}, "threshold_shift_V": -0.262, "largest_force_left_eV_per_angstrom": 0.117, "dopants": {"Sc": {"effective_coordination_number": 5.61, "oxygen_bond_angstrom": 2.125, "share_of_its_oxygens_on_Si": 0.26, "share_of_its_oxygens_on_Hf": 0.65}, "Ta": {"effective_coordination_number": 5.02, "oxygen_bond_angstrom": 1.944, "share_of_its_oxygens_on_Si": 0.36, "share_of_its_oxygens_on_Hf": 0.45}}, "Si_O_Si_bridges": 42, "oxygens_on_one_Si": 12, "O_O_bonds": 0}, "HSE06_on_that_structure": {"vacuum_step_hafnia_less_silica_eV": -1.463, "slab_gap_eV": 4.884}, "structure_from_the_learned_potentials": {"cell_angstrom": [10.5, 10.5, 29.0], "elements": "O O Si O Si O Si O O O O Si O Si O O Si O O O O O O Si O O O O Si O O O Si Si Si O O Si O O Si O Si O O Si Si O O Si O Si Si O Si Si O O O O O O O O O O O Si O O Si Si O O Hf Hf O O O Hf Hf O O O O Hf Hf O Hf O Hf Hf O O O O O O O Hf Hf O O O O O O O O O Hf Hf O O O Hf Hf O O Hf O Hf O O O O Hf O Hf Hf O Hf Hf O O O O O Hf O Hf O O O O O O O Sc Sc O O O O Ta Sc Sc O O O Sc Sc O O Ta O", "tags": "0000110011101101010100000011000010000101101100111010111101000110010010101112212211121221222121112122111121111221121212222122211122211222121212211111111111111111111111", "positions_angstrom": [[2.664, 7.051, 7.622], [5.564, 3.476, 8.094], [6.219, 0.589, 7.124], [2.446, 10.055, 9.034], [5.229, 5.726, 10.741], [7.012, 9.697, 10.295], [6.163, 3.412, 6.593], [1.375, 8.033, 5.589], [4.61, 5.355, 14.419], [6.619, 6.218, 10.072], [4.322, 10.379, 12.761], [8.824, 4.387, 7.411], [4.114, 6.779, 10.084], [7.914, 10.139, 11.61], [7.292, 1.156, 8.236], [0.228, 2.779, 15.237], [5.41, 6.345, 6.1], [6.669, 7.533, 14.233], [6.736, 7.254, 5.79], [2.982, 1.606, 11.472], [0.376, 8.959, 7.841], [8.032, 5.595, 8.091], [9.531, 3.603, 8.651], [0.558, 3.048, 8.673], [3.46, 4.846, 8.672], [6.916, 9.828, 6.389], [5.355, 6.206, 12.265], [0.636, 0.404, 10.398], [0.179, 8.973, 6.242], [4.008, 6.889, 5.406], [3.392, 2.081, 8.694], [5.607, 4.732, 5.776], [0.164, 1.624, 14.047], [7.649, 8.38, 6.581], [3.836, 6.4, 8.549], [9.908, 4.815, 6.271], [5.872, 1.86, 6.127], [4.555, 1.212, 11.84], [5.21, 6.528, 7.698], [0.754, 8.366, 10.311], [1.357, 1.701, 11.158], [7.77, 8.082, 8.192], [5.305, 6.724, 13.783], [9.045, 6.999, 10.228], [9.162, 8.438, 5.944], [3.307, 0.58, 8.071], [7.829, 6.77, 9.176], [7.599, 5.721, 15.83], [0.592, 2.101, 12.521], [0.934, 4.253, 6.165], [1.276, 0.473, 14.362], [4.21, 3.451, 8.957], [6.865, 0.79, 9.834], [7.11, 10.293, 13.007], [0.937, 9.624, 9.32], [0.216, 7.268, 14.129], [0.987, 2.714, 5.544], [4.853, 4.122, 10.456], [1.383, 4.032, 7.694], [1.86, 5.415, 5.532], [4.829, 0.07, 7.82], [1.156, 2.966, 10.148], [0.022, 7.147, 12.501], [2.594, 0.757, 6.616], [7.766, 3.491, 6.612], [9.197, 9.212, 11.725], [0.278, 0.039, 5.736], [2.464, 6.873, 6.002], [7.997, 1.219, 11.0], [0.528, 1.597, 7.925], [9.98, 7.888, 11.196], [1.073, 1.298, 6.395], [9.547, 3.71, 17.29], [4.823, 8.487, 17.986], [9.303, 4.961, 18.926], [2.42, 8.453, 23.174], [0.95, 8.456, 21.78], [5.599, 2.173, 12.691], [8.921, 8.464, 21.573], [2.422, 1.452, 23.173], [8.982, 8.523, 19.42], [2.327, 10.201, 19.716], [4.88, 10.177, 19.94], [1.274, 10.205, 23.594], [2.366, 1.13, 17.432], [2.421, 4.95, 23.171], [10.338, 3.203, 22.058], [4.863, 3.022, 19.941], [7.675, 4.955, 23.158], [3.719, 6.702, 23.544], [5.084, 6.704, 22.068], [3.558, 1.342, 19.448], [3.718, 10.203, 23.549], [2.565, 6.193, 16.454], [10.228, 10.195, 19.928], [7.511, 7.71, 18.263], [8.921, 1.454, 21.576], [7.833, 3.46, 14.376], [0.953, 4.952, 21.775], [5.082, 10.204, 22.07], [2.842, 4.833, 19.593], [4.332, 4.906, 18.229], [0.035, 5.732, 14.651], [4.901, 6.861, 20.0], [3.667, 8.458, 21.588], [5.12, 6.561, 16.512], [9.961, 6.711, 19.852], [1.092, 4.821, 18.35], [9.604, 6.236, 17.233], [6.196, 8.455, 21.774], [5.085, 3.203, 22.067], [1.018, 2.926, 17.289], [2.25, 2.907, 19.295], [6.199, 1.452, 21.781], [2.75, 3.383, 16.16], [10.34, 6.704, 22.056], [3.483, 8.473, 19.506], [8.972, 6.707, 23.526], [6.528, 10.202, 23.592], [7.674, 8.455, 23.159], [8.924, 4.956, 21.573], [5.894, 6.545, 18.338], [1.274, 3.204, 23.594], [8.97, 10.207, 23.536], [3.67, 1.451, 21.587], [4.947, 1.298, 17.889], [1.024, 10.188, 18.186], [2.287, 6.781, 19.491], [7.676, 1.453, 23.164], [10.336, 10.207, 22.061], [3.719, 3.199, 23.543], [8.041, 7.622, 15.998], [8.993, 1.408, 19.431], [6.199, 4.955, 21.773], [6.529, 3.207, 23.589], [1.277, 6.701, 23.589], [7.754, 10.155, 19.336], [8.969, 3.205, 23.529], [9.164, 4.584, 15.514], [3.67, 4.95, 21.587], [5.975, 3.255, 18.271], [0.952, 1.455, 21.779], [6.53, 6.706, 23.587], [7.469, 2.051, 18.403], [9.849, 3.22, 19.918], [2.256, 8.612, 17.643], [10.163, 8.721, 17.809], [4.28, 7.971, 14.151], [2.67, 9.673, 13.893], [0.98, 6.854, 17.744], [9.081, 1.196, 13.91], [6.137, 1.136, 15.13], [3.889, 10.068, 15.502], [6.822, 9.287, 16.246], [3.98, 4.909, 16.125], [3.625, 8.012, 16.232], [5.803, 9.54, 14.438], [7.173, 4.915, 18.723], [9.51, 8.123, 14.827], [1.62, 8.035, 14.46], [6.201, 10.054, 18.106], [4.041, 1.571, 16.125], [5.352, 1.181, 10.36], [5.294, 3.425, 16.383], [7.2, 1.826, 13.794], [10.34, 1.311, 17.894]]}, "structure_after_r2SCAN": {"cell_angstrom": [10.5, 10.5, 29.0], "elements": "O O Si O Si O Si O O O O Si O Si O O Si O O O O O O Si O O O O Si O O O Si Si Si O O Si O O Si O Si O O Si Si O O Si O Si Si O Si Si O O O O O O O O O O O Si O O Si Si O O Hf Hf O O O Hf Hf O O O O Hf Hf O Hf O Hf Hf O O O O O O O Hf Hf O O O O O O O O O Hf Hf O O O Hf Hf O O Hf O Hf O O O O Hf O Hf Hf O Hf Hf O O O O O Hf O Hf O O O O O O O Sc Sc O O O O Ta Sc Sc O O O Sc Sc O O Ta O", "tags": "0000110011101101010100000011000010000101101100111010111101000110010010101112212211121221222121112122111121111221121212222122211122211222121212211111111111111111111111", "positions_angstrom": [[2.664, 7.051, 7.622], [5.564, 3.476, 8.094], [6.219, 0.589, 7.124], [2.446, 10.055, 9.034], [5.255, 5.623, 10.674], [7.088, 9.573, 10.154], [6.163, 3.412, 6.593], [1.375, 8.033, 5.589], [4.234, 4.875, 14.143], [6.632, 6.208, 10.059], [4.084, 10.017, 12.573], [8.824, 4.387, 7.411], [4.141, 6.731, 10.095], [7.863, 9.923, 11.572], [7.292, 1.156, 8.236], [-0.018, 2.259, 15.084], [5.41, 6.345, 6.1], [6.406, 7.115, 14.198], [6.736, 7.254, 5.79], [2.85, 1.414, 11.398], [0.376, 8.959, 7.841], [8.032, 5.595, 8.091], [9.531, 3.603, 8.651], [0.558, 3.048, 8.673], [3.46, 4.846, 8.672], [6.916, 9.828, 6.389], [5.411, 5.864, 12.221], [0.502, 0.336, 10.29], [0.179, 8.973, 6.242], [4.008, 6.889, 5.406], [3.392, 2.081, 8.694], [5.607, 4.732, 5.776], [-0.047, 1.19, 13.83], [7.649, 8.38, 6.581], [3.836, 6.4, 8.549], [9.908, 4.815, 6.271], [5.872, 1.86, 6.127], [4.375, 0.892, 11.737], [5.21, 6.528, 7.698], [0.814, 8.314, 10.306], [1.246, 1.583, 11.095], [7.77, 8.082, 8.192], [5.076, 6.261, 13.72], [9.098, 6.919, 10.159], [9.162, 8.438, 5.944], [3.307, 0.58, 8.071], [7.834, 6.765, 9.159], [7.382, 5.222, 15.54], [0.427, 1.916, 12.436], [0.934, 4.253, 6.165], [1.078, 0.021, 14.034], [4.21, 3.451, 8.957], [6.81, 0.667, 9.821], [6.889, 9.85, 12.854], [0.94, 9.573, 9.295], [0.068, 6.853, 14.054], [0.987, 2.714, 5.544], [4.866, 4.025, 10.414], [1.383, 4.032, 7.694], [1.86, 5.415, 5.532], [4.829, 0.07, 7.82], [1.122, 2.91, 10.154], [0.074, 6.982, 12.417], [2.594, 0.757, 6.616], [7.766, 3.491, 6.612], [9.201, 9.075, 11.687], [0.278, 0.039, 5.736], [2.464, 6.873, 6.002], [7.81, 1.077, 11.128], [0.528, 1.597, 7.925], [10.025, 7.783, 11.146], [1.073, 1.298, 6.395], [9.21, 3.077, 17.085], [4.516, 7.868, 17.73], [8.952, 4.302, 18.706], [2.063, 7.793, 22.92], [0.593, 7.796, 21.527], [5.361, 1.835, 12.644], [8.564, 7.804, 21.32], [2.065, 0.791, 22.92], [8.649, 7.866, 19.181], [1.991, 9.566, 19.491], [4.542, 9.551, 19.685], [0.917, 9.544, 23.341], [2.025, 0.509, 17.216], [2.064, 4.289, 22.918], [9.981, 2.542, 21.805], [4.509, 2.424, 19.684], [7.318, 4.294, 22.904], [3.362, 6.042, 23.29], [4.727, 6.043, 21.814], [3.205, 0.713, 19.203], [3.361, 9.542, 23.295], [2.255, 5.582, 16.264], [9.891, 9.541, 19.682], [7.23, 7.026, 18.001], [8.564, 0.793, 21.322], [7.668, 2.967, 14.236], [0.596, 4.292, 21.522], [4.725, 9.543, 21.817], [2.555, 4.195, 19.336], [4.029, 4.303, 17.943], [-0.136, 5.282, 14.426], [4.589, 6.211, 19.737], [3.31, 7.797, 21.334], [4.81, 5.976, 16.213], [9.626, 6.056, 19.614], [0.786, 4.178, 18.143], [9.344, 5.561, 17.003], [5.839, 7.794, 21.521], [4.728, 2.542, 21.814], [0.688, 2.296, 17.114], [1.912, 2.272, 19.092], [5.842, 0.791, 21.528], [2.442, 2.782, 15.966], [9.983, 6.044, 21.803], [3.172, 7.84, 19.248], [8.614, 6.046, 23.272], [6.171, 9.541, 23.339], [7.316, 7.795, 22.906], [8.567, 4.295, 21.319], [5.56, 5.941, 18.047], [0.917, 2.543, 23.341], [8.613, 9.546, 23.283], [3.313, 0.79, 21.334], [4.586, 0.731, 17.646], [0.692, 9.548, 17.96], [1.98, 6.137, 19.275], [7.319, 0.792, 22.91], [9.979, 9.546, 21.807], [3.362, 2.539, 23.29], [7.786, 7.12, 15.818], [8.642, 0.746, 19.176], [5.842, 4.294, 21.52], [6.172, 2.547, 23.335], [0.92, 6.041, 23.336], [7.427, 9.491, 19.1], [8.612, 2.545, 23.276], [8.993, 4.114, 15.342], [3.313, 4.289, 21.334], [5.636, 2.644, 18.008], [0.595, 0.794, 21.525], [6.173, 6.045, 23.334], [7.086, 1.382, 18.194], [9.503, 2.554, 19.671], [1.944, 7.985, 17.452], [9.845, 8.052, 17.585], [4.027, 7.514, 13.935], [2.468, 9.194, 13.64], [0.684, 6.208, 17.561], [8.9, 0.709, 13.644], [5.922, 0.634, 14.959], [3.612, 9.565, 15.281], [6.582, 8.812, 16.11], [3.657, 4.316, 15.849], [3.227, 7.429, 15.952], [5.575, 9.102, 14.303], [6.844, 4.281, 18.452], [9.304, 7.644, 14.702], [1.454, 7.595, 14.544], [5.861, 9.518, 17.884], [3.694, 1.022, 15.886], [5.256, 0.913, 10.304], [4.991, 2.864, 16.11], [6.982, 1.383, 13.638], [9.992, 0.659, 17.656]]}, "run_times": ["melt and quench of 2 cells with the learned potential PET-MAD, 64 runs (166 atoms): 2,144 to 5,477 s each on 4 vCPUs (AMD EPYC, Intel Xeon).", "r²SCAN relaxation, 127 runs (166 atoms): 121 to 1,001 s each on 16 vCPUs (AMD EPYC, Intel Xeon).", "HSE06 single point, 4 runs (166 atoms): 422 to 528 s each on 16 vCPUs (AMD EPYC)."]}